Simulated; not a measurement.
{"formula": "C18H9F4NO2", "space_group": "P-1", "property": "relaxed structure and formation energy", "method": {"name": "r²SCAN+rVV10", "program": "dft", "known_error": "On molecular and organic crystals with hydrogen in our tests, none with a Hubbard U, it put 14 formation energies 0.1 eV per atom below their measured enthalpies, and made volumes 5% too small, on average. Its competing phases and elements may have used any of our builds. Put on one zero, their energies agreed within 0.13 meV per atom in nine of ten, but about one magnetic run in fifty ended in another state."}, "notes": ["The hull is built from a list of measured and predicted phases of these elements, in the same method. Most of those were relaxed by a learned potential and then loosely by DFT, which in a few left the potential's cell as it was.", "The formation energy leaves out zero-point energy, which matters with so much hydrogen.", "The cohesive energy is relative to free atoms, and not to free molecules.", "An organic compound can lie far above the hull and still keep, since its bonds change only over high barriers.", "The groups are judged by their atoms' distances, and leave out bonds to metals.", "A label such as C1 counts that element's sites, in the structure's order.", "The formation energy is relative to graphite, H₂ molecules, O₂ molecules, N₂ molecules and F₂ molecules.", "Our list of phases has no other structure of this formula, so none was compared."], "caution": "Some of these results are doubtful; see the notes after them.", "values": {"formation_energy_eV_per_atom": -0.218, "energy_above_hull_meV_per_atom": 424, "cohesive_energy_eV_per_atom": 5.33, "band_gap_eV": 1.89, "gap_is_direct": false, "least_direct_gap_eV": 1.91, "density_g_per_cm3": 1.68, "volume_Å3_per_atom": 10.1, "magnetic_order": "none", "covalent_groups_of_non_metals_per_formula_unit": {"C18H9F4NO2": 1}, "dimensions_of_bonding": 0, "is_polar": false, "nearest_neighbours_Å": {"C–H": 1.08, "O–N": 1.22, "C–F": 1.32, "C–C": 1.38}, "neighbours": {"C1, C12, C15 and C16": "1 F at 1.32 to 1.34 Å and 2 C at 1.38 to 1.39 Å", "C2, C5, C6, C9, C11, C13, C14, C17 and C18": "1 H at 1.08 Å and 2 C at 1.38 to 1.40 Å (C–C–C 120 to 121°)", "C3, C7, C8 and C10": "3 C at 1.39 to 1.47 Å", "C4": "2 C at 1.39 and 1.41 Å and 1 N at 1.46 Å", "H1, H2, H3, H4, H5, H6, H7, H8 and H9": "1 C at 1.08 Å", "O1 and O2": "1 N at 1.22 Å", "N": "2 O at 1.22 Å (125° apart) and 1 C at 1.46 Å", "F1, F2, F3 and F4": "1 C at 1.32 to 1.34 Å"}, "lowest_mixture_of_other_formulas": [{"formula": "C", "share_of_atoms": 0.515}, {"formula": "NH4(HF)3F", "space_group": "R3c", "share_of_atoms": 0.176, "formation_energy_eV_per_atom": -1.365, "structure_is_from": "the Materials Project"}, {"formula": "(H3O)F", "space_group": "Pnma", "share_of_atoms": 0.147, "formation_energy_eV_per_atom": -1.363, "structure_is_from": "the Materials Project"}, {"formula": "NH4HF2", "space_group": "Pmna", "share_of_atoms": 0.118, "formation_energy_eV_per_atom": -1.183, "structure_is_from": "the Materials Project"}, {"formula": "CO2", "space_group": "Pa-3", "share_of_atoms": 0.044, "formation_energy_eV_per_atom": -1.384, "structure_is_from": "the Materials Project"}], "energy_above_that_mixture_meV_per_atom": 424}, "structure": {"cell": {"a": 6.158, "b": 9.75, "c": 11.966, "alpha": 84.62, "beta": 87.99, "gamma": 73.68}, "sites": [["C", "2i", -0.0057, 0.1935, 0.0636], ["C", "2i", 0.0064, 0.5916, 0.6775], ["C", "2i", 0.0318, 0.0593, 0.677], ["C", "2i", 0.0512, 0.0772, 0.144], ["C", "2i", 0.0717, 0.4895, 0.7682], ["C", "2i", 0.0996, 0.2522, 0.5519], ["C", "2i", 0.0997, 0.9468, 0.7704], ["C", "2i", 0.1004, 0.7329, 0.5062], ["C", "2i", 0.1652, 0.15, 0.6421], ["C", "2i", 0.1683, 0.6257, 0.6032], ["C", "2i", 0.169, 0.9259, 0.3799], ["C", "2i", 0.2228, 0.7136, 0.9371], ["C", "2i", 0.2345, 0.8232, 0.4693], ["C", "2i", 0.2992, 0.4186, 0.7859], ["C", "2i", 0.3136, 0.8504, 0.7739], ["C", "2i", 0.3781, 0.7381, 0.8571], ["C", "2i", 0.397, 0.5552, 0.6235], ["C", "2i", 0.4619, 0.4515, 0.713], ["H", "2i", 0.0552, 0.5352, 0.1748], ["H", "2i", 0.1713, 0.3526, 0.3344], ["H", "2i", 0.2013, 0.3253, 0.529], ["H", "2i", 0.2715, -0.0018, 0.3559], ["H", "2i", 0.3172, 0.1439, 0.6877], ["H", "2i", 0.3505, 0.338, 0.8557], ["H", "2i", 0.3883, 0.8163, 0.5133], ["H", "2i", 0.3605, 0.6039, 0.2741], ["H", "2i", 0.4752, 0.4208, 0.4334], ["O", "2i", 0.2687, 0.8452, 0.1356], ["O", "2i", 0.4368, 0.014, 0.115], ["N", "2i", 0.2691, 0.971, 0.1313], ["F", "2i", 0.1361, 0.2135, 0.9819], ["F", "2i", 0.282, 0.6055, 0.0157], ["F", "2i", 0.4108, 0.3446, 0.14], ["F", "2i", 0.4691, 0.8616, 0.6954]], "relaxed_in": "r²SCAN+rVV10", "before_relaxation": {"source": "a measured one from the Crystallography Open Database", "space_group": "P-1", "cell": {"a": 6.268, "b": 9.909, "c": 12.429, "alpha": 82.4, "beta": 85.58, "gamma": 72.9}, "sites": [["C", "2i", 0.0002, 0.1906, 0.0593], ["C", "2i", 0.0102, 0.5984, 0.6726], ["C", "2i", 0.0169, 0.057, 0.6794], ["C", "2i", 0.0598, 0.0787, 0.1406], ["C", "2i", 0.0712, 0.4968, 0.7621], ["C", "2i", 0.0771, 0.2537, 0.5563], ["C", "2i", 0.0859, 0.9446, 0.7717], ["C", "2i", 0.1097, 0.7373, 0.5017], ["C", "2i", 0.1414, 0.1525, 0.6453], ["C", "2i", 0.1733, 0.6314, 0.5985], ["C", "2i", 0.173, 0.9336, 0.3766], ["C", "2i", 0.214, 0.7166, 0.9389], ["C", "2i", 0.2351, 0.8317, 0.4657], ["C", "2i", 0.2947, 0.426, 0.7793], ["C", "2i", 0.2985, 0.8485, 0.7736], ["C", "2i", 0.3643, 0.7383, 0.856], ["C", "2i", 0.3986, 0.5604, 0.6187], ["C", "2i", 0.4589, 0.4582, 0.7074], ["H", "2i", 0.044, 0.525, 0.19], ["H", "2i", 0.146, 0.35, 0.3371], ["H", "2i", 0.158, 0.323, 0.5389], ["H", "2i", 0.26, 0.004, 0.3523], ["H", "2i", 0.266, 0.155, 0.6901], ["H", "2i", 0.332, 0.357, 0.8464], ["H", "2i", 0.359, 0.834, 0.5037], ["H", "2i", 0.39, 0.591, 0.2789], ["H", "2i", 0.485, 0.42, 0.4313], ["O", "2i", 0.2849, 0.8512, 0.1259], ["O", "2i", 0.445, 0.0189, 0.1222], ["N", "2i", 0.2803, 0.9753, 0.1292], ["F", "2i", 0.1411, 0.2084, 0.9766], ["F", "2i", 0.2757, 0.6095, 0.0179], ["F", "2i", 0.426, 0.3458, 0.1438], ["F", "2i", 0.4508, 0.8605, 0.6933]]}}, "measured": ["Measured at 120 K: a = 6.268 Å, b = 9.909 Å, c = 12.429 Å, α = 82.40°, β = 85.58° and γ = 72.90° (Journal of Organic Chemistry, 2010; COD 4025617). The relaxed volume is 6.1% smaller. In the measured cell, the relaxed fractional coordinates put every atom but H within 0.17 Å of its measured place, and every H within 0.31 Å. A measured place of H is often rough, above all where it was found with X-rays, which hardly see H and put it too near the atom that it is bonded to."], "notes_on_the_results": {"notes": ["DFT reaches this structure both by itself and after a learned potential has taken the relaxation's first steps. No distortion of lower symmetry was looked for, except any that an order of spins or orbitals brings, so the crystal may be unstable against one.", "Its volume ends 6% smaller than in the measured structure from which it began. The calculation leaves out thermal and zero-point expansion.", "The strongest bonds, judged by their lengths, form separate C₁₈H₉O₂NF₄ groups, and the shortest contact between those is H–H at 2.36 Å. Between atoms other than H it is C–O at 2.74 Å.", "No moments survive from a start with parallel spins.", "The band gap is indirect, from the zone-boundary point k = (0.5, 0, 0.5) to the zone-boundary point k = (0, 0.5, 0). The least direct gap lies at a point near k = (0.28, −0.07, 0.43). Here k is in the reciprocal axes of the conventional cell.", "In our tests on crystals of molecules, so narrow a gap in r²SCAN+rVV10 was typically 25 to 40% narrower than HSE06's, which may itself be too narrow."]}, "run_times": {"relaxation_and_ground_state": ["The learned potential PET-MAD, first guess at the structure, which DFT may not use (68 atoms): 66 s on 4 vCPUs (AMD EPYC).", "r²SCAN+rVV10 single point, 2 runs (68 atoms, spin-polarised): 36 s (16 k-points) and 41 s (12 k-points) on 16 vCPUs (Intel Xeon).", "r²SCAN+rVV10 relaxation, 4 runs (68 atoms): from 32 s (12 k-points, 12 steps) to 66 s (12 k-points, 14 steps) on 16 vCPUs (Intel Xeon), summing to 2.8 min.", "r²SCAN+rVV10 single point with band energies, 3 runs (68 atoms, 16 k-points): from 15 s (bands at 15 k-points) to 32 s (bands at 54 k-points) on 16 vCPUs (Intel Xeon), summing to 76 s.", "Together these used 90 vCPU-minutes."]}}